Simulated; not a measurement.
{"formula": "MnFe6Ga", "space_group": "P-6m2", "property": "plasma frequency and Fermi velocity", "method": {"name": "r²SCAN", "program": "The DFT code and BoltzTraP2 26.3.1", "known_error": "In our tests on 28 metals, its plasma frequencies missed the measured ones by 13% in the median and were mostly too high, most of all in the magnets Fe and FeSn, at 1.7 and 2.6 times the measured."}, "notes": ["BoltzTraP2 interpolated the bands from 189 irreducible k-points. The sums over the Fermi surface are at 300 K, without spin–orbit coupling. The plasma frequency is Drude's, unscreened. All electrons are taken to have one mean free path λ, which isn't calculated. Correlations that make electrons heavier are left out.", "These are the figures of the magnetic order that is given, and can change much with that order.", "The remaining notes are on the crystal's structure and ground state.", "r²SCAN puts the magnetic metals Cr, Fe and Co too low in energy beside many of their compounds, so one that has been made can seem unstable, most of all where that element is among its competing phases.", "r²SCAN can give a metal moments that are too large, or that the real one lacks, and can choose the wrong order."], "values": {"plasma_frequency_eV": 3.44, "rms_fermi_velocity_1e5_m_per_s": 2.84, "resistivity_times_mean_free_path_1e-16_ohm_m2": 15.2, "lowest_plasma_frequency_eV": 2.71, "highest_plasma_frequency_eV": 4.57, "resistivity_times_mean_free_path_along_best_axis_1e-16_ohm_m2": 9.56, "resistivity_times_mean_free_path_along_worst_axis_1e-16_ohm_m2": 21.7, "spin_polarisation_of_current_percent": 50}, "structure": {"cell": {"a": 5.169, "c": 4.194}, "sites": [["Mn", "1a", 0, 0, 0], ["Fe", "3j", 0.5074, 0.4926, 0], ["Fe", "3k", 0.8249, 0.1751, 0.5], ["Ga", "1d", "1/3", "2/3", 0.5]], "relaxed_in": "r²SCAN", "starting_structure": "a calculated one from the Alexandria database"}, "ground_state": {"method": "r²SCAN", "program": "dft", "energy_above_hull_meV_per_atom": 118, "magnetic_order": "ferrimagnetic"}, "notes_on_the_results": {"notes": ["The plasma frequency is 2.71 eV in the ab plane and 4.57 along c, with a root mean square of 3.44.", "The resistivity times λ is 21.7 × 10⁻¹⁶ Ω m² in the ab plane and 9.56 along c, with a harmonic mean of 15.2.", "The mean plasma frequency is 2.98 eV for the majority spin and 1.73 eV for the minority spin, which add in squares. In these sums the two spins have 0.17 and 0.51 states per eV and atom, with root-mean-square velocities of 4.91 and 1.65 × 10⁵ m/s. With one relaxation time, the current's spin polarisation is 50%, in favour of the majority spin."]}, "run_times": {"this_property": ["r²SCAN single point with band energies, 3 runs (8 atoms, 1,200 k-points, spin-polarised): from 19 s (bands at 189 k-points) to 29 s (bands at 72 k-points) on 16 vCPUs (AMD EPYC), summing to 75 s.", "BoltzTraP2, band interpolation and Boltzmann transport, 2 runs (8 atoms, 11 bands): 9 s (72 irreducible k-points) and 9 s (189 irreducible k-points) on 4 vCPUs (AMD EPYC).", "Together these used 21 vCPU-minutes."]}}